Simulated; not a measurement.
{"formula": "RbLuMo2O8", "space_group": "P-3m1", "property": "spin–orbit splittings at the band edges", "method": {"name": "r²SCAN with spin–orbit coupling", "program": "dft", "known_error": "In our tests on 11 semiconductors with no atom heavier than tellurium, r²SCAN's split-off energies were typically 5% under the measured ones (in Carrier and Wei, arXiv:cond-mat/0403409), while its gaps are usually too narrow, and its spin splittings have had only one test against measurement (Sakano et al., arXiv:1205.3005)."}, "notes": ["The bands, and so the gap, were made self-consistent with spin–orbit coupling, with no atom moved.", "The crystal has an inversion, which with time reversal keeps every level twofold, so no band's spins are split.", "r²SCAN puts lutetium's filled 4f level too high, so it may form the valence top here or mix into it, where a real crystal's doesn't.", "The remaining notes are on the crystal's structure and ground state.", "In a wide-gap oxide of Ti, V, Nb, Ta, Mo or W, the gap in r²SCAN is typically 0 to 15% below the measured edge of absorption, by our tests."], "structure": {"cell": {"a": 5.922, "c": 7.655}, "sites": [["Rb", "1a", 0, 0, 0], ["Lu", "1b", 0, 0, 0.5], ["Mo", "2d", "1/3", "2/3", 0.2501], ["O", "2d", "1/3", "2/3", 0.0253], ["O", "6i", 0.1689, 0.8311, 0.3249]], "relaxed_in": "r²SCAN", "starting_structure": "a calculated one from the Open Quantum Materials Database"}, "values": {"r²SCAN_gap_without_the_coupling_eV": 4.48, "r²SCAN_gap_with_the_coupling_eV": 4.29, "valence_top_at": "K", "conduction_bottom_at": "Γ", "valence_spin_splitting_meV": 0, "valence_spin_splitting_coefficient_α_eV_Å": 0, "conduction_spin_splitting_meV": 0, "conduction_spin_splitting_coefficient_α_eV_Å": 0}, "ground_state": {"method": "r²SCAN", "program": "dft", "energy_above_hull_meV_per_atom": 15, "magnetic_order": "none"}, "notes_on_the_results": {"notes": ["Without the coupling, neither edge is a threefold level that lies clear of the other bands, so no split-off energy is given.", "The remaining notes are on the crystal's structure and ground state.", "The crystal lies 15 meV per atom above another structure of this formula, one built by analogy with a form of KLuMo₂O₈, in space group Pbcn."]}, "run_times": {"this_property": ["r²SCAN+SOC single point with band energies (12 atoms, 48 k-points, with a search for the band edges over many further k-points): 9 s on 16 vCPUs (Intel Xeon)."]}}